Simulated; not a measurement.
{"step": "RhCl(CO)* → RhCl* + CO*", "covered_by": "N*, 6 in the cell, or 6.0 a nm²", "face": "Rh(111)", "about": "Part of a network of reactions for the thermal atomic layer deposition of Rh on itself. The slab was cut from the crystal at rev-vdW-DF2's lattice (a = 3.811 Å), and is 6.6 Å thick, with its lowest 50% of atoms held. In rev-vdW-DF2's tests of this slab with Cl, CO and an adatom, a finer k-mesh than the energies' moved an energy of adsorption by up to 0.01 eV (0.6%), a wider cell (where the site was the same) by 0.04 eV (2.1%), and more held layers by 0.06 eV (3.0%), where the percentages are of those energies' mean size. The clean slab has no moment in rev-vdW-DF2, but r²SCAN+rVV10 has a magnetic state that is 3 meV an atom lower, which isn't used.", "method": "Plane-wave PAW DFT in our DFT code. rev-vdW-DF2 made the structures and vibrations, from starts that learned potentials proposed, and r²SCAN+rVV10, optB88-vdW and RPBE are single points on those structures. optB88-vdW is close kin to rev-vdW-DF2, so their agreement shows little. RPBE has no dispersion, so it binds large fragments too weakly, to the slab and to each other. A star marks what is adsorbed. Energies are electronic, with no zero-point energy unless they say so. PET-MAD ran with D3 dispersion. The slab is Rh64, with its lowest 32 atoms held, in a cell of 1.01 nm² by 25 Å, with a dipole correction. Its k-mesh is 2×2 shifted for structures and 3×3 shifted for energies, which are extrapolated from a Gaussian smearing of 0.2 eV. Each energy had a search for lower electronic states. rev-vdW-DF2's also tested for a magnet, and the other methods have spin only where it found one. In a bond or a structure the slab's atoms are marked (s) and the layer's (l), and z is from the slab's highest atom under the layer alone. Atoms count as bonded within 1.22 times the sum of their covalent radii plus 0.1 Å, and hollows of different stacking aren't told apart. Wavenumbers are with the slab held still, so by the reduced mass the stretch of a bond to one of its atoms is too low, by up to about half where that atom is much the lighter. The layer is held still too, so the stretch of a heavy atom's bond to one of its light atoms can be several times too low. The layer's copies are spectators, and whatever the equation names is added to them. Every structure has that same count, which stay whole on the slab but are arranged anew, and its energy is taken against the layer alone, as its own search arranged it, which needn't be the lowest way. What is added can squeeze the spectators into the rest of a small cell, which can cost more than on a wide face at this coverage. Only a metal atom that is added, bare or in a complex, may bond to spectators, and not if one of its ligands is their like. Any other bond to one counts as another species, and so as another step. Whether such a layer would form, or last at a process's temperature, isn't tested here. Each reactant and product is at its lowest found, in a cell of its own with the whole layer.", "the_layer_alone_in_rev-vdW-DF2": {"copies_by_their_bonds": {"N to 3 Rh": 6}}, "search": "The learned potential PET-MAD began 18 scans and 40 guesses with the bonds half made, tried tops in 80 further arrangements of the spectators, and refined the lowest. DFT tried 3 of its lowest paths, and a lower one may exist. Moves between sites, of the spectators too, are taken to be faster than the step.", "known_errors": ["Against 15 barriers of small molecules on Ru, Rh, Ir and NiAl, derived from measurements (three are those of functionals that match molecular beams, one of them RPBE), the mean absolute error was 0.41 eV (46% of the mean size) in rev-vdW-DF2, 0.50 (55%) in r²SCAN+rVV10, 0.35 (39%) in optB88-vdW and 0.16 (18%) in RPBE. On average rev-vdW-DF2 put the 7 from the gas 0.56 eV (77%) too low, the 5 splittings on the surface 0.29 eV (31%) too low and the 3 recombinations 0.28 eV (22%) too high. In rev-vdW-DF2, 29 differences between them of over 0.2 eV (0.87 on average) were 58% off, and 86% had the right sign. So rev-vdW-DF2 missed our pass mark (0.2 eV and 25%, with differences under 50% off and 85% right in sign). RPBE met it. Trends between faces are barely tested. No measured case had a halogen, a precursor or a large ligand, or was on Mo or a silicide.", "In all 26 whole reactions that were checked against tabulated enthalpies (of metal halides, carbonyls and RuO₄), all four methods put the way from the gaseous precursor to the film too far uphill, by a mean 1.6 to 1.9 eV a molecule (47% to 57% of the mean size). Their spread doesn't show this error, and how it's shared among the steps is unknown.", "That check is of clean faces. Among spectators only two values were checked, water's binding among O on Ru and CO's barrier to burning among O on Rh (with 0.44 of a layer, against the measured 0.5), and the mean absolute error was 0.18 eV (20% of the mean size) in rev-vdW-DF2, 0.33 (37%) in r²SCAN+rVV10, 0.18 (21%) in optB88-vdW and 0.27 (30%) in RPBE. These are too few for a pass.", "A lower arrangement may exist. A fragment that is no step's reactant has seldom had such a start.", "Of 161 random states and tops on covered faces, a search twice as long from another seed found one lower by over 0.1 eV for 29 (18%), by 1.12 eV at most, and only a higher one for 25. It found one for 1 of the 2 that had none.", "In 14 random cases with no spin in the narrower cells, VASP's r²SCAN+rVV10 gave the saddles' heights over their two ends within 0.008 eV of this program's on average (1.0% of their mean size), and 0.04 eV at worst."], "outcome": "The top is a saddle that was converged on DFT's forces, with a negative curvature along its mode. DFT relaxations from its two sides gave the structures before and after it. Those could stop at 0.05 eV/Å, so either may be a shelf and no true minimum.", "top_above_the_reactants_eV": {"covered": {"r²SCAN+rVV10": 0.65, "optB88-vdW": 0.8, "RPBE": 1.04}, "clean": {"rev-vdW-DF2": 0.49, "r²SCAN+rVV10": 0.51, "optB88-vdW": 0.53, "RPBE": 0.63}}, "top_above_the_products_eV": {"covered": {"r²SCAN+rVV10": 0.75, "optB88-vdW": 0.85, "RPBE": 0.9}, "clean": {"rev-vdW-DF2": 0.02, "r²SCAN+rVV10": 0.0, "optB88-vdW": 0.03, "RPBE": 0.08}}, "reaction_energy_eV": {"covered": {"rev-vdW-DF2": -0.06, "r²SCAN+rVV10": -0.1, "optB88-vdW": -0.04, "RPBE": 0.13, "range": "0.23 eV, of values near zero (0.06 eV without RPBE)", "signs": "differ, but only by RPBE's"}, "clean": {"rev-vdW-DF2": 0.47, "r²SCAN+rVV10": 0.51, "optB88-vdW": 0.5, "RPBE": 0.54}}, "rise_of_the_top_from_the_clean_face_eV": {"r²SCAN+rVV10": 0.98, "optB88-vdW": 0.95, "RPBE": 1.1, "signs": "agree"}, "rates": {"about": "By transition-state theory, at kT/h over the highest in free energy of the top and the two sides, with no tunnelling, diffusion or count of equivalent paths. Where two fragments meet, a constant is per site, and is to be multiplied by both coverages. The adsorbate's atoms vibrate harmonically on a rigid slab, with imaginary modes and those under 50 cm⁻¹ raised to that, which understates the entropy of what is loosely bound. They leave out the layer's own vibrations and the entropy of its arrangements.", "°C": [200, 300, 400], "forward": {"rev-vdW-DF2_zero_point_change_to_the_top_eV": -0.04, "rev-vdW-DF2_prefactor_over_the_top_at_300_°C_per_s": "1.1e+12", "log10_rate_constant_per_s": {"rev-vdW-DF2": [4.8, 6.1, 7.0], "r²SCAN+rVV10": [5.5, 6.6, 7.5], "optB88-vdW": [3.9, 5.3, 6.3], "RPBE": [1.4, 3.2, 4.6], "range": [4.1, 3.4, 2.9], "range_without_RPBE": [1.6, 1.3, 1.2]}}, "backward": {"rev-vdW-DF2_zero_point_change_to_the_top_eV": -0.03, "rev-vdW-DF2_prefactor_over_the_top_at_300_°C_per_s": "9.2e+11", "log10_rate_constant_per_s": {"rev-vdW-DF2": [4.0, 5.4, 6.4], "r²SCAN+rVV10": [4.3, 5.6, 6.6], "optB88-vdW": [3.2, 4.8, 5.8], "RPBE": [2.6, 4.3, 5.4], "range": [1.7, 1.3, 1.2], "range_without_RPBE": [1.1, 0.8, 0.8]}}}, "in_rev-vdW-DF2": {"apart": {"RhCl(CO)*": "Rh to 2 Rh; Cl to 1 Rh; Rh to a spectator's N", "RhCl*": "Rh to 3 Rh; Cl to 1 Rh; Rh to a spectator's N (×2)", "CO*": "C to 1 Rh"}, "along_the_path": {"before": {"eV_against_the_top_on_the_structures_mesh": -0.09, "parting_Rh1–C2_Å": 2.05, "bonded": "Rh to 3 Rh; C to 1 Rh; Cl to 1 Rh; Rh to a spectator's N"}, "top": {"eV_against_the_top_on_the_structures_mesh": 0.0, "parting_Rh1–C2_Å": 2.52, "bonded": "Rh to 3 Rh; C to 2 Rh; Cl to 1 Rh; Rh to a spectator's N"}, "after": {"eV_against_the_top_on_the_structures_mesh": -0.06, "parting_Rh1–C2_Å": 2.99, "bonded": "Rh to 3 Rh; C to 3 Rh; Cl to 1 Rh; Rh to a spectator's N"}}, "at_the_top": {"bonds_to_the_slab_Å": {"Rh1–Rh(s)": [2.55, 2.61, 2.73], "C2–Rh(s)": [2.0, 2.12], "Cl4–Rh(s)": [2.46]}, "own_bonds_Å": {"Rh1–C2": 2.52, "C2–O3": 1.18, "Rh1–Cl4": 2.34}, "bader_charge_e": -0.12, "bader_charges_e": {"Rh1": 0.53, "C2": 0.78, "O3": -1.06, "Cl4": -0.37}, "work_function_eV": {"the_layer_alone": 6.04, "with_it": 5.89}, "wavenumbers_cm-1": "76i 81 86 128 162 166 197 211 261 324 400 1763", "to_the_nearest_spectators_Å": ["Rh1–N(l) 1.90", "C2–N(l) 2.91", "C2–N(l) 3.06"], "structure_Å": "Rh1 0.00 0.00 1.84; C2 -1.16 2.19 1.44; O3 -1.34 2.31 2.61; Cl4 2.05 -1.06 2.23; Rh(s) 1.10 0.78 -0.33; Rh(s) -0.29 -1.61 -0.20; Rh(s) -1.68 0.87 -0.13; Rh(s) -0.28 3.11 -0.10; Rh(s) 2.42 -1.46 -0.17; N(l) -1.57 -0.71 1.04; N(l) 1.18 3.85 0.98; N(l) -2.90 4.68 1.02"}}, "run_times": ["a search for a fragment's layers with the learned potential PET-MAD (84 atoms): 974 s on 16 vCPUs (AMD EPYC).", "anneals by molecular dynamics, and relaxations with a learned potential, and not DFT (70 atoms): 98 s on one shared H100.", "relaxations with a learned potential, and not DFT (70 atoms): 1 s on one shared H100.", "rev-vdW-DF2 relaxation of a slab in our DFT code, 5 runs (70 atoms): 39 to 55 s each on 16 vCPUs (AMD EPYC).", "rev-vdW-DF2 single point on a slab in our DFT code, with a search for lower electronic states, 4 runs (70 to 74 atoms): 27 to 433 s each on 16 vCPUs (AMD EPYC, Intel Xeon).", "a search for a fragment's poses with the learned potential PET-MAD (68 atoms): 409 s on 16 vCPUs (AMD EPYC).", "a search for a step's saddles with the learned potential PET-MAD, 2 runs (68 to 74 atoms): 589 to 1,610 s each on 16 vCPUs (AMD EPYC).", "a search for a fragment's poses among spectators with the learned potential PET-MAD (74 atoms): 374 s on 16 vCPUs (Intel Xeon).", "rev-vdW-DF2 search for a saddle and its ends in our DFT code, with the learned potential PET-MAD choosing the steps (74 atoms): 2,540 s on 16 vCPUs (Intel Xeon).", "r²SCAN+rVV10 single point on a slab in our DFT code, with a search for lower electronic states, 2 runs (70 to 74 atoms): 220 to 507 s each on 16 vCPUs (Intel Xeon).", "optB88-vdW single point on a slab in our DFT code, with a search for lower electronic states, 2 runs (70 to 74 atoms): 40 to 61 s each on 16 vCPUs (AMD EPYC).", "RPBE single point on a slab in our DFT code, with a search for lower electronic states, 2 runs (70 to 74 atoms): 56 to 114 s each on 16 vCPUs (AMD EPYC, Intel Xeon).", "rev-vdW-DF2 force constants of an adsorbate by finite differences in our DFT code (74 atoms): 483 s on 16 vCPUs (Intel Xeon)."]}